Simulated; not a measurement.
{"formula": "CrPaSiO6", "space_group": "P-31c", "property": "magnetic ground state among collinear orders", "method": {"name": "r²SCAN+U (U = 1 eV on Cr)", "program": "dft", "known_error": "On oxides and halides with a U in our tests, it told rightly whether a magnet has a net moment or is an antiferromagnet in 158 of 184, missed measured ordered moments by 0.3 μB on average, and gave an order to 10 of 11 that really have none."}, "notes": ["The moments are spins alone, and a site's is that within a sphere whose radius is about 0.4 of its atom's shortest bond.", "The values with spin–orbit coupling rest on a further run, with no atom moved and the spins started along c. All the others leave it out.", "Few compounds of Pa have been made, so a missing competing phase is likelier than usual.", "In our tests on oxides, the gap in r²SCAN with a U missed measured ones by 0.5 eV on average, and was about as often too wide as too narrow."], "caution": "Some of these results are doubtful; see the notes after them.", "values": {"magnetic_order": "antiferromagnetic", "kind_of_order_is_decided_in_this_method": true, "net_moment_μB_per_formula_unit": 0.0, "site_moments_μB": {"Cr": [2.51, -2.51]}, "with_spin_orbit": {"sizes_of_spin_moments_μB": {"Cr": 2.51}}, "without_it_on_the_same_k_points": {"sizes_of_spin_moments_μB": {"Cr": 2.51}}, "list_of_orders": [{"order": "the ground state's order (spins opposed in all of the Cr–Cr pairs at 4.16 Å and none at 5.15 Å)", "energy_meV_per_magnetic_atom": -0.8}, {"order": "spins opposed in half of the Cr–Cr pairs at 4.16 Å and none at 5.15 Å", "energy_meV_per_magnetic_atom": -0.4}, {"order": "spins opposed in all of the Cr–Cr pairs at 4.16 Å and 2/3 at 5.15 Å", "energy_meV_per_magnetic_atom": -0.3}, {"order": "parallel spins", "energy_meV_per_magnetic_atom": 0}]}, "structure": {"cell": {"a": 5.149, "c": 8.323}, "sites": [["Cr", "2b", 0, 0, 0], ["Pa", "2c", "1/3", "2/3", 0.25], ["Si", "2d", "2/3", "1/3", 0.25], ["O", "12i", 0.0553, 0.365, 0.6285]], "relaxed_in": "r²SCAN+U (U = 1 eV on Cr)", "starting_structure": "a calculated one from the Alexandria database"}, "ground_state": {"method": "r²SCAN+U", "program": "dft", "energy_above_hull_meV_per_atom": 321}, "notes_on_the_results": {"notes": ["By their coarse meshes of k-points, the list's energies can be several meV off.", "Spins are opposed in all of the Cr–Cr pairs at 4.16 Å and in none at 5.15 Å. The spins form alternating (001) layers, 4.2 Å apart.", "This is the lowest state found from eight collinear starts. The list's distances and energies, per Cr, are from rougher runs with fewer k-points, on the structure relaxed from parallel spins. With the full k-points, and relaxed only where that promised a gain, this state lies 0.8 meV per Cr below parallel spins. Relaxing this order promised next to no gain, so its structure is the one to which the parallel start relaxed. The list leaves out further states, from +0.3 up."]}}